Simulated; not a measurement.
{"series": "on amorphous SiO₂ with 4.1 OH per nm²: first a precursor of Si binds at O–H and loses Cl as HCl; and in this step H₂O replaces the grafted group's Cl with OH, releasing HCl", "what_changes": "the rest of the precursor", "about": "These values are gathered from the members' own records, and the series may have further members that aren't given here. A pair of members is compared in the methods that have both. The methods disagree on it if two put it in opposite orders, each by more than any stated margin, and it's otherwise too close to tell if one is within that margin. Signs are counted likewise. A percentage is null where the mean size is within the margin. Agreement between methods doesn't show that they're right.", "quantities": [{"quantity": "the barrier from the lowest earlier minimum on the surface to the saddle, in eV", "methods_and_checks": ["Plane-wave PAW DFT on slabs in the DFT code, with no zero-point terms. A learned potential proposed the structures, r²SCAN+rVV10 converged them, and any other method is a single point on those. This sort of step missed our check against measurements. Against 4 measured apparent activation energies, of silanes with silica's OH and of water with Al–CH₃, with zero-point terms added, r²SCAN+rVV10 was off by 0.27 eV on average (31% of their mean size), and too low in 2. On the same structures the error was 0.26 eV (30%) in HSE06-D3(BJ), 0.28 eV (33%) in rev-vdW-DF2, 0.48 eV (56%) in RPBE. Of 5 differences over 0.3 eV between those cases, r²SCAN+rVV10 had the right sign in 3, and was off by 0.45 eV (55%) on average. One reference was measured in supercritical CO₂, and one is our slope through two measured rates. No barrier of a metal precursor, or on a nitride, was checked. As a rough test of energies, one molecule's ligand exchanges in r²SCAN+rVV10 released this share of a whole cycle's measured heat, which includes the film's condensation: 72% for Al₂O₃. RPBE has no dispersion term, so can put a state that dispersion binds, as it does a large adsorbed molecule, far too high. The methods' agreement is therefore also counted without it. A value “on a cluster” is a hybrid's on the slab, corrected to the named method on a cluster that is cut from it, and so isn't independent of that hybrid's."], "members": [{"member": "Si(nPr)Cl₃", "note": "Its own record lists a doubt. It lies at whichever site of one amorphous patch its own search chose, so a difference from another member can be that of their sites.", "r²SCAN+rVV10": 0.81, "CCSD(T) on a cluster": 0.91, "HSE06-D3(BJ)": 0.86, "rev-vdW-DF2": 0.79, "RPBE": 0.89, "ωB97M-V": 0.83}, {"member": "SiCl₄", "note": "Its own record lists a doubt. It lies at whichever site of one amorphous patch its own search chose, so a difference from another member can be that of their sites.", "r²SCAN+rVV10": 0.7, "CCSD(T) on a cluster": 0.95, "HSE06-D3(BJ)": 0.86, "rev-vdW-DF2": 0.8, "RPBE": 1.2, "ωB97M-V": 0.87}, {"member": "SiHCl₃", "note": "It lies at whichever site of one amorphous patch its own search chose, so a difference from another member can be that of their sites.", "r²SCAN+rVV10": 0.54, "CCSD(T) on a cluster": 0.76, "HSE06-D3(BJ)": 0.6, "rev-vdW-DF2": 0.59, "RPBE": 0.79, "ωB97M-V": 0.68}, {"member": "Si₂Cl₆", "note": "Its own record lists a doubt. It lies at whichever site of one amorphous patch its own search chose, so a difference from another member can be that of their sites.", "r²SCAN+rVV10": 0.56, "CCSD(T) on a cluster": 0.76, "HSE06-D3(BJ)": 0.62, "rev-vdW-DF2": 0.58, "RPBE": 0.67, "ωB97M-V": 0.65}], "agreement": {"margin": 0.03, "all methods but CCSD(T) on a cluster and RPBE": {"on_each_member's_sign": {"agree": 4, "disagree": 0}, "on_each_pair's_order": {"agree": 4, "disagree": 1, "too_close_to_tell": 1}}, "all methods": {"on_each_member's_sign": {"agree": 4, "disagree": 0}, "on_each_pair's_order": {"agree": 4, "disagree": 1, "too_close_to_tell": 1}}, "HSE06-D3(BJ) against r²SCAN+rVV10": {"on_each_member's_sign": {"agree": 4, "disagree": 0}, "on_each_pair's_order": {"agree": 4, "disagree": 0, "too_close_to_tell": 2}, "mean_difference": 0.0825, "mean_absolute_difference_as_percent_of_the_mean_size": 12.6, "mean_absolute_difference_in_changes_between_members_as_percent_of_their_mean_size": 34.7}, "rev-vdW-DF2 against r²SCAN+rVV10": {"on_each_member's_sign": {"agree": 4, "disagree": 0}, "on_each_pair's_order": {"agree": 4, "disagree": 0, "too_close_to_tell": 2}, "mean_difference": 0.0375, "mean_absolute_difference_as_percent_of_the_mean_size": 7.3, "mean_absolute_difference_in_changes_between_members_as_percent_of_their_mean_size": 41.1}, "ωB97M-V against r²SCAN+rVV10": {"on_each_member's_sign": {"agree": 4, "disagree": 0}, "on_each_pair's_order": {"agree": 4, "disagree": 1, "too_close_to_tell": 1}, "mean_difference": 0.105, "mean_absolute_difference_as_percent_of_the_mean_size": 16.1, "mean_absolute_difference_in_changes_between_members_as_percent_of_their_mean_size": 52.6}, "CCSD(T) on a cluster against r²SCAN+rVV10": {"on_each_member's_sign": {"agree": 4, "disagree": 0}, "on_each_pair's_order": {"agree": 4, "disagree": 1, "too_close_to_tell": 1}, "mean_difference": 0.192, "mean_absolute_difference_as_percent_of_the_mean_size": 29.5, "mean_absolute_difference_in_changes_between_members_as_percent_of_their_mean_size": 49.5}, "RPBE against r²SCAN+rVV10": {"on_each_member's_sign": {"agree": 4, "disagree": 0}, "on_each_pair's_order": {"agree": 4, "disagree": 1, "too_close_to_tell": 1}, "mean_difference": 0.235, "mean_absolute_difference_as_percent_of_the_mean_size": 36.0, "mean_absolute_difference_in_changes_between_members_as_percent_of_their_mean_size": 147.4}}}, {"quantity": "the largest rise on the whole way from the reactants to the products, any desorption included, in eV", "methods_and_checks": ["Plane-wave PAW DFT on slabs in the DFT code, with no zero-point terms. A learned potential proposed the structures, r²SCAN+rVV10 converged them, and any other method is a single point on those. This sort of step missed our check against measurements. Against 4 measured apparent activation energies, of silanes with silica's OH and of water with Al–CH₃, with zero-point terms added, r²SCAN+rVV10 was off by 0.27 eV on average (31% of their mean size), and too low in 2. On the same structures the error was 0.26 eV (30%) in HSE06-D3(BJ), 0.28 eV (33%) in rev-vdW-DF2, 0.48 eV (56%) in RPBE. Of 5 differences over 0.3 eV between those cases, r²SCAN+rVV10 had the right sign in 3, and was off by 0.45 eV (55%) on average. One reference was measured in supercritical CO₂, and one is our slope through two measured rates. No barrier of a metal precursor, or on a nitride, was checked. As a rough test of energies, one molecule's ligand exchanges in r²SCAN+rVV10 released this share of a whole cycle's measured heat, which includes the film's condensation: 72% for Al₂O₃. RPBE has no dispersion term, so can put a state that dispersion binds, as it does a large adsorbed molecule, far too high. The methods' agreement is therefore also counted without it. A value “on a cluster” is a hybrid's on the slab, corrected to the named method on a cluster that is cut from it, and so isn't independent of that hybrid's."], "members": [{"member": "Si(nPr)Cl₃", "note": "Its own record lists a doubt. It lies at whichever site of one amorphous patch its own search chose, so a difference from another member can be that of their sites.", "r²SCAN+rVV10": 0.81, "CCSD(T) on a cluster": 0.91, "HSE06-D3(BJ)": 0.86, "rev-vdW-DF2": 0.79, "RPBE": 0.89, "ωB97M-V": 0.83}, {"member": "SiCl₄", "note": "Its own record lists a doubt. It lies at whichever site of one amorphous patch its own search chose, so a difference from another member can be that of their sites.", "r²SCAN+rVV10": 0.7, "CCSD(T) on a cluster": 0.95, "HSE06-D3(BJ)": 0.86, "rev-vdW-DF2": 0.8, "RPBE": 1.2, "ωB97M-V": 0.87}, {"member": "SiHCl₃", "note": "It lies at whichever site of one amorphous patch its own search chose, so a difference from another member can be that of their sites.", "r²SCAN+rVV10": 0.54, "CCSD(T) on a cluster": 0.76, "HSE06-D3(BJ)": 0.6, "rev-vdW-DF2": 0.59, "RPBE": 0.79, "ωB97M-V": 0.68}, {"member": "Si₂Cl₆", "note": "Its own record lists a doubt. It lies at whichever site of one amorphous patch its own search chose, so a difference from another member can be that of their sites.", "r²SCAN+rVV10": 0.56, "CCSD(T) on a cluster": 0.76, "HSE06-D3(BJ)": 0.62, "rev-vdW-DF2": 0.58, "RPBE": 0.67, "ωB97M-V": 0.65}], "agreement": {"margin": 0.03, "all methods but CCSD(T) on a cluster and RPBE": {"on_each_member's_sign": {"agree": 4, "disagree": 0}, "on_each_pair's_order": {"agree": 4, "disagree": 1, "too_close_to_tell": 1}}, "all methods": {"on_each_member's_sign": {"agree": 4, "disagree": 0}, "on_each_pair's_order": {"agree": 4, "disagree": 1, "too_close_to_tell": 1}}, "HSE06-D3(BJ) against r²SCAN+rVV10": {"on_each_member's_sign": {"agree": 4, "disagree": 0}, "on_each_pair's_order": {"agree": 4, "disagree": 0, "too_close_to_tell": 2}, "mean_difference": 0.0825, "mean_absolute_difference_as_percent_of_the_mean_size": 12.6, "mean_absolute_difference_in_changes_between_members_as_percent_of_their_mean_size": 34.7}, "rev-vdW-DF2 against r²SCAN+rVV10": {"on_each_member's_sign": {"agree": 4, "disagree": 0}, "on_each_pair's_order": {"agree": 4, "disagree": 0, "too_close_to_tell": 2}, "mean_difference": 0.0375, "mean_absolute_difference_as_percent_of_the_mean_size": 7.3, "mean_absolute_difference_in_changes_between_members_as_percent_of_their_mean_size": 41.1}, "ωB97M-V against r²SCAN+rVV10": {"on_each_member's_sign": {"agree": 4, "disagree": 0}, "on_each_pair's_order": {"agree": 4, "disagree": 1, "too_close_to_tell": 1}, "mean_difference": 0.105, "mean_absolute_difference_as_percent_of_the_mean_size": 16.1, "mean_absolute_difference_in_changes_between_members_as_percent_of_their_mean_size": 52.6}, "CCSD(T) on a cluster against r²SCAN+rVV10": {"on_each_member's_sign": {"agree": 4, "disagree": 0}, "on_each_pair's_order": {"agree": 4, "disagree": 1, "too_close_to_tell": 1}, "mean_difference": 0.192, "mean_absolute_difference_as_percent_of_the_mean_size": 29.5, "mean_absolute_difference_in_changes_between_members_as_percent_of_their_mean_size": 49.5}, "RPBE against r²SCAN+rVV10": {"on_each_member's_sign": {"agree": 4, "disagree": 0}, "on_each_pair's_order": {"agree": 4, "disagree": 1, "too_close_to_tell": 1}, "mean_difference": 0.235, "mean_absolute_difference_as_percent_of_the_mean_size": 36.0, "mean_absolute_difference_in_changes_between_members_as_percent_of_their_mean_size": 147.4}}}, {"quantity": "the saddle's energy from the gas, in eV", "methods_and_checks": ["Plane-wave PAW DFT on slabs in the DFT code, with no zero-point terms. A learned potential proposed the structures, r²SCAN+rVV10 converged them, and any other method is a single point on those. This sort of step missed our check against measurements. Against 4 measured apparent activation energies, of silanes with silica's OH and of water with Al–CH₃, with zero-point terms added, r²SCAN+rVV10 was off by 0.27 eV on average (31% of their mean size), and too low in 2. On the same structures the error was 0.26 eV (30%) in HSE06-D3(BJ), 0.28 eV (33%) in rev-vdW-DF2, 0.48 eV (56%) in RPBE. Of 5 differences over 0.3 eV between those cases, r²SCAN+rVV10 had the right sign in 3, and was off by 0.45 eV (55%) on average. One reference was measured in supercritical CO₂, and one is our slope through two measured rates. No barrier of a metal precursor, or on a nitride, was checked. As a rough test of energies, one molecule's ligand exchanges in r²SCAN+rVV10 released this share of a whole cycle's measured heat, which includes the film's condensation: 72% for Al₂O₃. RPBE has no dispersion term, so can put a state that dispersion binds, as it does a large adsorbed molecule, far too high. The methods' agreement is therefore also counted without it. A value “on a cluster” is a hybrid's on the slab, corrected to the named method on a cluster that is cut from it, and so isn't independent of that hybrid's."], "members": [{"member": "Si(nPr)Cl₃", "note": "Its own record lists a doubt. It lies at whichever site of one amorphous patch its own search chose, so a difference from another member can be that of their sites.", "r²SCAN+rVV10": 0.22, "CCSD(T) on a cluster": 0.4, "HSE06-D3(BJ)": 0.33, "rev-vdW-DF2": 0.29, "RPBE": 0.83, "ωB97M-V": 0.31}, {"member": "SiCl₄", "note": "Its own record lists a doubt. It lies at whichever site of one amorphous patch its own search chose, so a difference from another member can be that of their sites.", "r²SCAN+rVV10": 0.15, "CCSD(T) on a cluster": 0.44, "HSE06-D3(BJ)": 0.34, "rev-vdW-DF2": 0.29, "RPBE": 0.9, "ωB97M-V": 0.35}, {"member": "SiHCl₃", "note": "It lies at whichever site of one amorphous patch its own search chose, so a difference from another member can be that of their sites.", "r²SCAN+rVV10": -0.02, "CCSD(T) on a cluster": 0.24, "HSE06-D3(BJ)": 0.06, "rev-vdW-DF2": 0.07, "RPBE": 0.64, "ωB97M-V": 0.16}, {"member": "Si₂Cl₆", "note": "Its own record lists a doubt. It lies at whichever site of one amorphous patch its own search chose, so a difference from another member can be that of their sites.", "r²SCAN+rVV10": 0.01, "CCSD(T) on a cluster": 0.27, "HSE06-D3(BJ)": 0.14, "rev-vdW-DF2": 0.08, "RPBE": 0.47, "ωB97M-V": 0.17}], "agreement": {"margin": 0.03, "all methods but CCSD(T) on a cluster and RPBE": {"on_each_member's_sign": {"agree": 2, "disagree": 0, "too_close_to_tell": 2}, "on_each_pair's_order": {"agree": 4, "disagree": 1, "too_close_to_tell": 1}}, "all methods": {"on_each_member's_sign": {"agree": 2, "disagree": 0, "too_close_to_tell": 2}, "on_each_pair's_order": {"agree": 4, "disagree": 2}}, "HSE06-D3(BJ) against r²SCAN+rVV10": {"on_each_member's_sign": {"agree": 2, "disagree": 0, "too_close_to_tell": 2}, "on_each_pair's_order": {"agree": 4, "disagree": 0, "too_close_to_tell": 2}, "mean_difference": 0.128, "mean_absolute_difference_as_percent_of_the_mean_size": 127.5, "mean_absolute_difference_in_changes_between_members_as_percent_of_their_mean_size": 40.7}, "rev-vdW-DF2 against r²SCAN+rVV10": {"on_each_member's_sign": {"agree": 2, "disagree": 0, "too_close_to_tell": 2}, "on_each_pair's_order": {"agree": 4, "disagree": 0, "too_close_to_tell": 2}, "mean_difference": 0.0925, "mean_absolute_difference_as_percent_of_the_mean_size": 92.5, "mean_absolute_difference_in_changes_between_members_as_percent_of_their_mean_size": 26.7}, "ωB97M-V against r²SCAN+rVV10": {"on_each_member's_sign": {"agree": 2, "disagree": 0, "too_close_to_tell": 2}, "on_each_pair's_order": {"agree": 4, "disagree": 1, "too_close_to_tell": 1}, "mean_difference": 0.158, "mean_absolute_difference_as_percent_of_the_mean_size": 157.5, "mean_absolute_difference_in_changes_between_members_as_percent_of_their_mean_size": 40.7}, "CCSD(T) on a cluster against r²SCAN+rVV10": {"on_each_member's_sign": {"agree": 2, "disagree": 0, "too_close_to_tell": 2}, "on_each_pair's_order": {"agree": 4, "disagree": 1, "too_close_to_tell": 1}, "mean_difference": 0.248, "mean_absolute_difference_as_percent_of_the_mean_size": 247.5, "mean_absolute_difference_in_changes_between_members_as_percent_of_their_mean_size": 38.4}, "RPBE against r²SCAN+rVV10": {"on_each_member's_sign": {"agree": 2, "disagree": 0, "too_close_to_tell": 2}, "on_each_pair's_order": {"agree": 4, "disagree": 1, "too_close_to_tell": 1}, "mean_difference": 0.62, "mean_absolute_difference_as_percent_of_the_mean_size": 620.0, "mean_absolute_difference_in_changes_between_members_as_percent_of_their_mean_size": 107.0}}}, {"quantity": "the adsorption energy, in eV", "methods_and_checks": ["Plane-wave PAW DFT on slabs in the DFT code, with no zero-point terms. A learned potential proposed the structures, r²SCAN+rVV10 converged them, and any other method is a single point on those. This sort of step missed our check against measurements. Against 4 measured apparent activation energies, of silanes with silica's OH and of water with Al–CH₃, with zero-point terms added, r²SCAN+rVV10 was off by 0.27 eV on average (31% of their mean size), and too low in 2. On the same structures the error was 0.26 eV (30%) in HSE06-D3(BJ), 0.28 eV (33%) in rev-vdW-DF2, 0.48 eV (56%) in RPBE. Of 5 differences over 0.3 eV between those cases, r²SCAN+rVV10 had the right sign in 3, and was off by 0.45 eV (55%) on average. One reference was measured in supercritical CO₂, and one is our slope through two measured rates. No barrier of a metal precursor, or on a nitride, was checked. As a rough test of energies, one molecule's ligand exchanges in r²SCAN+rVV10 released this share of a whole cycle's measured heat, which includes the film's condensation: 72% for Al₂O₃. RPBE has no dispersion term, so can put a state that dispersion binds, as it does a large adsorbed molecule, far too high. The methods' agreement is therefore also counted without it. A value “on a cluster” is a hybrid's on the slab, corrected to the named method on a cluster that is cut from it, and so isn't independent of that hybrid's."], "members": [{"member": "Si(nPr)Cl₃", "note": "Its own record lists a doubt. It lies at whichever site of one amorphous patch its own search chose, so a difference from another member can be that of their sites.", "r²SCAN+rVV10": -0.58, "CCSD(T) on a cluster": -0.51, "HSE06-D3(BJ)": -0.53, "rev-vdW-DF2": -0.5, "RPBE": -0.06, "ωB97M-V": -0.53}, {"member": "SiCl₄", "note": "Its own record lists a doubt. It lies at whichever site of one amorphous patch its own search chose, so a difference from another member can be that of their sites.", "r²SCAN+rVV10": -0.55, "CCSD(T) on a cluster": -0.51, "HSE06-D3(BJ)": -0.52, "rev-vdW-DF2": -0.51, "RPBE": -0.3, "ωB97M-V": -0.52}, {"member": "SiHCl₃", "note": "It lies at whichever site of one amorphous patch its own search chose, so a difference from another member can be that of their sites.", "r²SCAN+rVV10": -0.57, "CCSD(T) on a cluster": -0.52, "HSE06-D3(BJ)": -0.54, "rev-vdW-DF2": -0.52, "RPBE": -0.16, "ωB97M-V": -0.52}, {"member": "Si₂Cl₆", "note": "Its own record lists a doubt. It lies at whichever site of one amorphous patch its own search chose, so a difference from another member can be that of their sites.", "r²SCAN+rVV10": -0.54, "CCSD(T) on a cluster": -0.49, "HSE06-D3(BJ)": -0.48, "rev-vdW-DF2": -0.5, "RPBE": -0.19, "ωB97M-V": -0.49}], "agreement": {"margin": 0.03, "all methods but CCSD(T) on a cluster and RPBE": {"on_each_member's_sign": {"agree": 4, "disagree": 0}, "on_each_pair's_order": {"agree": 0, "disagree": 0, "too_close_to_tell": 6}}, "all methods": {"on_each_member's_sign": {"agree": 4, "disagree": 0}, "on_each_pair's_order": {"agree": 0, "disagree": 1, "too_close_to_tell": 5}}, "HSE06-D3(BJ) against r²SCAN+rVV10": {"on_each_member's_sign": {"agree": 4, "disagree": 0}, "on_each_pair's_order": {"agree": 1, "disagree": 0, "too_close_to_tell": 5}, "mean_difference": 0.0425, "mean_absolute_difference_as_percent_of_the_mean_size": 7.6, "mean_absolute_difference_in_changes_between_members_as_percent_of_their_mean_size": null}, "rev-vdW-DF2 against r²SCAN+rVV10": {"on_each_member's_sign": {"agree": 4, "disagree": 0}, "on_each_pair's_order": {"agree": 0, "disagree": 0, "too_close_to_tell": 6}, "mean_difference": 0.0525, "mean_absolute_difference_as_percent_of_the_mean_size": 9.4, "mean_absolute_difference_in_changes_between_members_as_percent_of_their_mean_size": null}, "ωB97M-V against r²SCAN+rVV10": {"on_each_member's_sign": {"agree": 4, "disagree": 0}, "on_each_pair's_order": {"agree": 1, "disagree": 0, "too_close_to_tell": 5}, "mean_difference": 0.045, "mean_absolute_difference_as_percent_of_the_mean_size": 8.0, "mean_absolute_difference_in_changes_between_members_as_percent_of_their_mean_size": null}, "CCSD(T) on a cluster against r²SCAN+rVV10": {"on_each_member's_sign": {"agree": 4, "disagree": 0}, "on_each_pair's_order": {"agree": 0, "disagree": 0, "too_close_to_tell": 6}, "mean_difference": 0.0525, "mean_absolute_difference_as_percent_of_the_mean_size": 9.4, "mean_absolute_difference_in_changes_between_members_as_percent_of_their_mean_size": null}, "RPBE against r²SCAN+rVV10": {"on_each_member's_sign": {"agree": 4, "disagree": 0}, "on_each_pair's_order": {"agree": 0, "disagree": 1, "too_close_to_tell": 5}, "mean_difference": 0.383, "mean_absolute_difference_as_percent_of_the_mean_size": 68.3, "mean_absolute_difference_in_changes_between_members_as_percent_of_their_mean_size": null}}}, {"quantity": "the reaction energy, in eV", "methods_and_checks": ["Plane-wave PAW DFT on slabs in the DFT code, with no zero-point terms. A learned potential proposed the structures, r²SCAN+rVV10 converged them, and any other method is a single point on those. This sort of step missed our check against measurements. Against 4 measured apparent activation energies, of silanes with silica's OH and of water with Al–CH₃, with zero-point terms added, r²SCAN+rVV10 was off by 0.27 eV on average (31% of their mean size), and too low in 2. On the same structures the error was 0.26 eV (30%) in HSE06-D3(BJ), 0.28 eV (33%) in rev-vdW-DF2, 0.48 eV (56%) in RPBE. Of 5 differences over 0.3 eV between those cases, r²SCAN+rVV10 had the right sign in 3, and was off by 0.45 eV (55%) on average. One reference was measured in supercritical CO₂, and one is our slope through two measured rates. No barrier of a metal precursor, or on a nitride, was checked. As a rough test of energies, one molecule's ligand exchanges in r²SCAN+rVV10 released this share of a whole cycle's measured heat, which includes the film's condensation: 72% for Al₂O₃. RPBE has no dispersion term, so can put a state that dispersion binds, as it does a large adsorbed molecule, far too high. The methods' agreement is therefore also counted without it. A value “on a cluster” is a hybrid's on the slab, corrected to the named method on a cluster that is cut from it, and so isn't independent of that hybrid's."], "members": [{"member": "Si(nPr)Cl₃", "note": "Its own record lists a doubt. It lies at whichever site of one amorphous patch its own search chose, so a difference from another member can be that of their sites.", "r²SCAN+rVV10": -0.21, "CCSD(T) on a cluster": -0.2, "HSE06-D3(BJ)": -0.1, "rev-vdW-DF2": -0.16, "RPBE": -0.06, "ωB97M-V": -0.17}, {"member": "SiCl₄", "note": "Its own record lists a doubt. It lies at whichever site of one amorphous patch its own search chose, so a difference from another member can be that of their sites.", "r²SCAN+rVV10": -0.34, "HSE06-D3(BJ)": -0.2, "rev-vdW-DF2": -0.28, "RPBE": -0.24, "ωB97M-V": -0.29}, {"member": "SiHCl₃", "note": "In RPBE another of its products lies lower. It lies at whichever site of one amorphous patch its own search chose, so a difference from another member can be that of their sites.", "r²SCAN+rVV10": -0.31, "HSE06-D3(BJ)": -0.2, "rev-vdW-DF2": -0.26, "RPBE": -0.13, "ωB97M-V": -0.27}, {"member": "Si₂Cl₆", "note": "Its own record lists a doubt. It lies at whichever site of one amorphous patch its own search chose, so a difference from another member can be that of their sites.", "r²SCAN+rVV10": -0.28, "CCSD(T) on a cluster": -0.28, "HSE06-D3(BJ)": -0.18, "rev-vdW-DF2": -0.24, "RPBE": -0.16, "ωB97M-V": -0.25}], "agreement": {"margin": 0.03, "all methods but CCSD(T) on a cluster and RPBE": {"on_each_member's_sign": {"agree": 4, "disagree": 0}, "on_each_pair's_order": {"agree": 3, "disagree": 0, "too_close_to_tell": 3}}, "all methods": {"on_each_member's_sign": {"agree": 4, "disagree": 0}, "on_each_pair's_order": {"agree": 3, "disagree": 0, "too_close_to_tell": 3}}, "HSE06-D3(BJ) against r²SCAN+rVV10": {"on_each_member's_sign": {"agree": 4, "disagree": 0}, "on_each_pair's_order": {"agree": 3, "disagree": 0, "too_close_to_tell": 3}, "mean_difference": 0.115, "mean_absolute_difference_as_percent_of_the_mean_size": 40.4, "mean_absolute_difference_in_changes_between_members_as_percent_of_their_mean_size": 28.6}, "rev-vdW-DF2 against r²SCAN+rVV10": {"on_each_member's_sign": {"agree": 4, "disagree": 0}, "on_each_pair's_order": {"agree": 4, "disagree": 0, "too_close_to_tell": 2}, "mean_difference": 0.05, "mean_absolute_difference_as_percent_of_the_mean_size": 17.5, "mean_absolute_difference_in_changes_between_members_as_percent_of_their_mean_size": 14.3}, "ωB97M-V against r²SCAN+rVV10": {"on_each_member's_sign": {"agree": 4, "disagree": 0}, "on_each_pair's_order": {"agree": 4, "disagree": 0, "too_close_to_tell": 2}, "mean_difference": 0.04, "mean_absolute_difference_as_percent_of_the_mean_size": 14.0, "mean_absolute_difference_in_changes_between_members_as_percent_of_their_mean_size": 14.3}, "RPBE against r²SCAN+rVV10": {"on_each_member's_sign": {"agree": 4, "disagree": 0}, "on_each_pair's_order": {"agree": 4, "disagree": 0, "too_close_to_tell": 2}, "mean_difference": 0.138, "mean_absolute_difference_as_percent_of_the_mean_size": 48.2, "mean_absolute_difference_in_changes_between_members_as_percent_of_their_mean_size": 64.3}, "CCSD(T) on a cluster against r²SCAN+rVV10": {"on_each_member's_sign": {"agree": 2, "disagree": 0}, "on_each_pair's_order": {"agree": 1, "disagree": 0}, "mean_difference": 0.005, "mean_absolute_difference_as_percent_of_the_mean_size": 2.0, "mean_absolute_difference_in_changes_between_members_as_percent_of_their_mean_size": 14.3}}}]}